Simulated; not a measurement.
{"series": "Binding of L, with a charge of −1, to give Y(III) with 1 × L, at a net charge of +2", "what_changes": "the ligand L", "about": "These values are gathered from the members' own records, and the series may have further members that aren't given here. A pair of members is compared in the methods that have both. The methods disagree on it if two put it in opposite orders, each by more than any stated margin, and it's otherwise too close to tell if one is within that margin. Signs are counted likewise. A percentage is null where the mean size is within the margin. Agreement between methods doesn't show that they're right.", "quantities": [{"quantity": "log₁₀ K of binding, with 12 outer waters", "methods_and_checks": ["Single points in def2-TZVPD and SMD water, with any CCSD(T) in a local approximation (DLPNO) and near its basis limit, on B3LYP-D4's structures and vibrations of the lowest forms that a learned potential proposed, at 25 °C. Any CCSD(T) has ωB97M-V's outer waters. All methods share their arrangements, which scatter by about 6 kJ/mol a solute, so small differences between members may be chance. Against 553 binding constants that were measured, or follow from measured constants, ωB97M-V's values with 12 outer waters were 2.5 powers of ten off on average (50% of their mean size), with a mean error of +1.8. The other methods' average misses were: PBE0-D3(BJ) 3.3, r²SCAN-D4 2.9, CCSD(T) 2.5 (on 131). Between like-charged cases that differ only in the ion or the ligand, the 2741 changes were off by 67% of their measured mean size, and 92% of the 1754 of a power of ten or more had the right sign. Within one oxidation state, the 2708 changes were off by 67% of their measured mean size, and 92% of the 1736 of a power of ten or more had the right sign. The check of ωB97M-V, whose marks were 2 powers of ten, 50% and 85%, was missed."], "members": [{"member": "acetate, as C₂H₃O₂⁻", "note": "[Y(H₂O)₈]³⁺ + C₂H₃O₂⁻ ⇌ [Y(C₂H₃O₂)(H₂O)₆]²⁺ + 2 H₂O.", "ωB97M-V": 4.4, "PBE0-D3(BJ)": 6.3, "r²SCAN-D4": 4.9, "CCSD(T)": 5.5}, {"member": "acetylacetonate, as C₅H₇O₂⁻", "note": "[Y(H₂O)₈]³⁺ + C₅H₇O₂⁻ ⇌ [Y(C₅H₇O₂)(H₂O)₆]²⁺ + 2 H₂O.", "ωB97M-V": 8.0, "PBE0-D3(BJ)": 9.3, "r²SCAN-D4": 8.4}, {"member": "bromide, as Br⁻", "note": "[Y(H₂O)₈]³⁺ + Br⁻ ⇌ [YBr(H₂O)₇]²⁺ + H₂O. Its record lists a doubt.", "ωB97M-V": -2.2, "PBE0-D3(BJ)": -1.9, "r²SCAN-D4": -2.8, "CCSD(T)": -1.1}, {"member": "chloride, as Cl⁻", "note": "[Y(H₂O)₈]³⁺ + Cl⁻ ⇌ [YCl(H₂O)₇]²⁺ + H₂O. Its record lists a doubt.", "ωB97M-V": -1.0, "PBE0-D3(BJ)": -1.0, "r²SCAN-D4": -1.2, "CCSD(T)": 0.5}, {"member": "fluoride, as F⁻", "note": "[Y(H₂O)₈]³⁺ + F⁻ ⇌ [YF(H₂O)₇]²⁺ + H₂O.", "ωB97M-V": 4.5, "PBE0-D3(BJ)": 4.3, "r²SCAN-D4": 4.6, "CCSD(T)": 6.5}, {"member": "glycinate, as C₂H₄NO₂⁻", "note": "[Y(H₂O)₈]³⁺ + C₂H₄NO₂⁻ ⇌ [Y(C₂H₄NO₂)(H₂O)₆]²⁺ + 2 H₂O.", "ωB97M-V": 5.0, "PBE0-D3(BJ)": 7.1, "r²SCAN-D4": 4.7, "CCSD(T)": 6.3}, {"member": "nitrate, as NO₃⁻", "note": "[Y(H₂O)₈]³⁺ + NO₃⁻ ⇌ [Y(NO₃)(H₂O)₇]²⁺ + H₂O.", "ωB97M-V": 3.2, "PBE0-D3(BJ)": 3.8, "r²SCAN-D4": 3.6}, {"member": "peroxide, as HO₂⁻", "note": "[Y(H₂O)₈]³⁺ + HO₂⁻ ⇌ [Y(HO₂)(H₂O)₆]²⁺ + 2 H₂O.", "ωB97M-V": 4.9, "PBE0-D3(BJ)": 6.7, "r²SCAN-D4": 5.4, "CCSD(T)": 7.0}, {"member": "phosphate, as H₂PO₄⁻", "note": "[Y(H₂O)₈]³⁺ + H₂PO₄⁻ ⇌ [Y(H₂PO₄)(H₂O)₇]²⁺ + H₂O.", "ωB97M-V": 2.6, "PBE0-D3(BJ)": 3.9, "r²SCAN-D4": 1.9}, {"member": "silicate, as H₃SiO₄⁻", "note": "[Y(H₂O)₈]³⁺ + H₃SiO₄⁻ ⇌ [Y(H₃SiO₄)(H₂O)₇]²⁺ + H₂O.", "ωB97M-V": 3.0, "PBE0-D3(BJ)": 4.1, "r²SCAN-D4": 2.8}], "agreement": {"margin": 0.5, "all methods": {"on_each_member's_sign": {"agree": 9, "disagree": 0, "too_close_to_tell": 1}, "on_each_pair's_order": {"agree": 33, "disagree": 1, "too_close_to_tell": 11}}, "PBE0-D3(BJ) against ωB97M-V": {"on_each_member's_sign": {"agree": 10, "disagree": 0}, "on_each_pair's_order": {"agree": 34, "disagree": 0, "too_close_to_tell": 11}, "mean_difference": 1.02, "mean_absolute_difference_as_percent_of_the_mean_size": 27.3, "mean_absolute_difference_in_changes_between_members_as_percent_of_their_mean_size": 29.0}, "r²SCAN-D4 against ωB97M-V": {"on_each_member's_sign": {"agree": 10, "disagree": 0}, "on_each_pair's_order": {"agree": 37, "disagree": 0, "too_close_to_tell": 8}, "mean_difference": -0.01, "mean_absolute_difference_as_percent_of_the_mean_size": 10.1, "mean_absolute_difference_in_changes_between_members_as_percent_of_their_mean_size": 16.0}, "CCSD(T) against ωB97M-V": {"on_each_member's_sign": {"agree": 5, "disagree": 0, "too_close_to_tell": 1}, "on_each_pair's_order": {"agree": 10, "disagree": 0, "too_close_to_tell": 5}, "mean_difference": 1.52, "mean_absolute_difference_as_percent_of_the_mean_size": 41.4, "mean_absolute_difference_in_changes_between_members_as_percent_of_their_mean_size": 14.7}}}, {"quantity": "log₁₀ K of binding, with no outer waters", "methods_and_checks": ["Single points in def2-TZVPD and SMD water, with any CCSD(T) in a local approximation (DLPNO) and near its basis limit, on B3LYP-D4's structures and vibrations of the lowest forms that a learned potential proposed, at 25 °C. Each species' form was chosen by ωB97M-V, allowing for outer waters, and so needn't be its lowest without them, or in another method. Against 553 binding constants that were measured, or follow from measured constants, ωB97M-V's values with no outer waters were 9.3 powers of ten off on average (185% of their mean size), with a mean error of +9.3. The other methods' average misses were: PBE0-D3(BJ) 10.0, r²SCAN-D4 10.1, LC-ωPBE-D3(BJ) 10.4, CCSD(T) 9.1 (on 188). Between like-charged cases that differ only in the ion or the ligand, the 2741 changes were off by 121% of their measured mean size, and 93% of the 1754 of a power of ten or more had the right sign. Within one oxidation state, the 2708 changes were off by 120% of their measured mean size, and 93% of the 1736 of a power of ten or more had the right sign. The check of ωB97M-V, whose marks were 2 powers of ten, 50% and 85%, was missed."], "members": [{"member": "acetate, as C₂H₃O₂⁻", "note": "[Y(H₂O)₈]³⁺ + C₂H₃O₂⁻ ⇌ [Y(C₂H₃O₂)(H₂O)₆]²⁺ + 2 H₂O.", "ωB97M-V": 8.0, "PBE0-D3(BJ)": 7.9, "r²SCAN-D4": 8.1, "LC-ωPBE-D3(BJ)": 8.1, "CCSD(T)": 9.1}, {"member": "acetylacetonate, as C₅H₇O₂⁻", "note": "[Y(H₂O)₈]³⁺ + C₅H₇O₂⁻ ⇌ [Y(C₅H₇O₂)(H₂O)₆]²⁺ + 2 H₂O.", "ωB97M-V": 15.2, "PBE0-D3(BJ)": 15.2, "r²SCAN-D4": 14.9, "LC-ωPBE-D3(BJ)": 15.5}, {"member": "bromide, as Br⁻", "note": "[Y(H₂O)₈]³⁺ + Br⁻ ⇌ [YBr(H₂O)₇]²⁺ + H₂O. Its record lists a doubt.", "ωB97M-V": 2.3, "PBE0-D3(BJ)": 2.9, "r²SCAN-D4": 2.6, "LC-ωPBE-D3(BJ)": 3.0, "CCSD(T)": 3.4}, {"member": "chloride, as Cl⁻", "note": "[Y(H₂O)₈]³⁺ + Cl⁻ ⇌ [YCl(H₂O)₇]²⁺ + H₂O. Its record lists a doubt.", "ωB97M-V": 5.7, "PBE0-D3(BJ)": 6.2, "r²SCAN-D4": 6.1, "LC-ωPBE-D3(BJ)": 6.1, "CCSD(T)": 7.2}, {"member": "fluoride, as F⁻", "note": "[Y(H₂O)₈]³⁺ + F⁻ ⇌ [YF(H₂O)₇]²⁺ + H₂O.", "ωB97M-V": 18.3, "PBE0-D3(BJ)": 18.4, "r²SCAN-D4": 19.7, "LC-ωPBE-D3(BJ)": 17.4, "CCSD(T)": 20.3}, {"member": "glycinate, as C₂H₄NO₂⁻", "note": "[Y(H₂O)₈]³⁺ + C₂H₄NO₂⁻ ⇌ [Y(C₂H₄NO₂)(H₂O)₆]²⁺ + 2 H₂O.", "ωB97M-V": 10.3, "PBE0-D3(BJ)": 11.0, "r²SCAN-D4": 10.1, "LC-ωPBE-D3(BJ)": 11.3, "CCSD(T)": 11.6}, {"member": "nitrate, as NO₃⁻", "note": "[Y(H₂O)₈]³⁺ + NO₃⁻ ⇌ [Y(NO₃)(H₂O)₇]²⁺ + H₂O.", "ωB97M-V": 2.0, "PBE0-D3(BJ)": 0.8, "r²SCAN-D4": 2.4, "LC-ωPBE-D3(BJ)": 0.7, "CCSD(T)": 3.1}, {"member": "peroxide, as HO₂⁻", "note": "[Y(H₂O)₈]³⁺ + HO₂⁻ ⇌ [Y(HO₂)(H₂O)₆]²⁺ + 2 H₂O.", "ωB97M-V": 13.9, "PBE0-D3(BJ)": 14.9, "r²SCAN-D4": 15.3, "LC-ωPBE-D3(BJ)": 14.1, "CCSD(T)": 16.1}, {"member": "phosphate, as H₂PO₄⁻", "note": "[Y(H₂O)₈]³⁺ + H₂PO₄⁻ ⇌ [Y(H₂PO₄)(H₂O)₇]²⁺ + H₂O.", "ωB97M-V": 5.8, "PBE0-D3(BJ)": 6.2, "r²SCAN-D4": 6.2, "LC-ωPBE-D3(BJ)": 5.9}, {"member": "silicate, as H₃SiO₄⁻", "note": "[Y(H₂O)₈]³⁺ + H₃SiO₄⁻ ⇌ [Y(H₃SiO₄)(H₂O)₇]²⁺ + H₂O.", "ωB97M-V": 11.9, "PBE0-D3(BJ)": 12.7, "r²SCAN-D4": 12.7, "LC-ωPBE-D3(BJ)": 12.1}], "agreement": {"margin": 0.5, "all methods": {"on_each_member's_sign": {"agree": 10, "disagree": 0}, "on_each_pair's_order": {"agree": 42, "disagree": 0, "too_close_to_tell": 3}}, "PBE0-D3(BJ) against ωB97M-V": {"on_each_member's_sign": {"agree": 10, "disagree": 0}, "on_each_pair's_order": {"agree": 42, "disagree": 0, "too_close_to_tell": 3}, "mean_difference": 0.28, "mean_absolute_difference_as_percent_of_the_mean_size": 5.8, "mean_absolute_difference_in_changes_between_members_as_percent_of_their_mean_size": 10.4}, "r²SCAN-D4 against ωB97M-V": {"on_each_member's_sign": {"agree": 10, "disagree": 0}, "on_each_pair's_order": {"agree": 42, "disagree": 0, "too_close_to_tell": 3}, "mean_difference": 0.47, "mean_absolute_difference_as_percent_of_the_mean_size": 6.1, "mean_absolute_difference_in_changes_between_members_as_percent_of_their_mean_size": 10.1}, "LC-ωPBE-D3(BJ) against ωB97M-V": {"on_each_member's_sign": {"agree": 10, "disagree": 0}, "on_each_pair's_order": {"agree": 43, "disagree": 0, "too_close_to_tell": 2}, "mean_difference": 0.08, "mean_absolute_difference_as_percent_of_the_mean_size": 5.6, "mean_absolute_difference_in_changes_between_members_as_percent_of_their_mean_size": 11.4}, "CCSD(T) against ωB97M-V": {"on_each_member's_sign": {"agree": 7, "disagree": 0}, "on_each_pair's_order": {"agree": 20, "disagree": 0, "too_close_to_tell": 1}, "mean_difference": 1.47, "mean_absolute_difference_as_percent_of_the_mean_size": 17.0, "mean_absolute_difference_in_changes_between_members_as_percent_of_their_mean_size": 7.2}}}, {"quantity": "the product's shortest bond from the centre to that ligand, in Å", "methods_and_checks": ["B3LYP-D4 in C-PCM water, with no outer waters. Each species' form was chosen by ωB97M-V, allowing for outer waters, and so needn't be its lowest without them, or in another method."], "members": [{"member": "acetate, as C₂H₃O₂⁻", "note": "In [Y(C₂H₃O₂)(H₂O)₆]²⁺.", "B3LYP-D4": 2.367}, {"member": "acetylacetonate, as C₅H₇O₂⁻", "note": "In [Y(C₅H₇O₂)(H₂O)₆]²⁺.", "B3LYP-D4": 2.262}, {"member": "bromide, as Br⁻", "note": "In [YBr(H₂O)₇]²⁺.", "B3LYP-D4": 2.918}, {"member": "chloride, as Cl⁻", "note": "In [YCl(H₂O)₇]²⁺.", "B3LYP-D4": 2.683}, {"member": "fluoride, as F⁻", "note": "In [YF(H₂O)₇]²⁺.", "B3LYP-D4": 2.106}, {"member": "glycinate, as C₂H₄NO₂⁻", "note": "In [Y(C₂H₄NO₂)(H₂O)₆]²⁺.", "B3LYP-D4": 2.277}, {"member": "nitrate, as NO₃⁻", "note": "In [Y(NO₃)(H₂O)₇]²⁺.", "B3LYP-D4": 2.469}, {"member": "peroxide, as HO₂⁻", "note": "In [Y(HO₂)(H₂O)₆]²⁺.", "B3LYP-D4": 2.205}, {"member": "phosphate, as H₂PO₄⁻", "note": "In [Y(H₂PO₄)(H₂O)₇]²⁺.", "B3LYP-D4": 2.289}, {"member": "silicate, as H₃SiO₄⁻", "note": "In [Y(H₃SiO₄)(H₂O)₇]²⁺.", "B3LYP-D4": 2.194}]}]}